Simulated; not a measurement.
{"property": "formation energy and charge levels of a defect in a 2D semiconductor or insulator", "host": "monolayer WSSe (Janus 2H)", "formula": "WSSe", "defect": "Ti on a site of W", "symbol": "Ti_W", "series": ["Atoms on a site of W, in monolayer WSSe, with what is put in changing", "Monolayers with Ti on the site of a cation, with the host changing"], "method": "Plane-wave PAW DFT in our DFT code, on a free-standing monolayer that repeats only in its plane, with no symmetry and no vibrations. r²SCAN+rVV10 made 62 rough relaxations in a cell of 48 sites at one k-point, from different sites, remade bonds, random moves and net spins, and from the lowest neutral shapes among 120 relaxations in the learned potential PET-MAD and in another. r²SCAN+rVV10 relaxed the lowest few at each charge in the main cell of 108 sites at Γ, and HSE06, which has no dispersion here, relaxed the lowest few of those, and each charge's shape at the next. r²SCAN+rVV10 also tried HSE06's lowest. rev-vdW-DF2 relaxed only r²SCAN+rVV10's lowest, or failing that HSE06's. Each of these three functionals has its own lattice, which is held. Forces were brought under 0.025 eV/Å. The charges from −2 to +2 were tried. The screened hybrid is a single point on HSE06's structure. It is r²SCAN with a share of exact exchange that follows the sheet's calculated screening, from 7% at short range to 100% at long range. Spin–orbit coupling is only in the values that name it, which are single points with any moment along the normal. Each listed charge's lowest state in the main cell was tested by our DFT code's search for lower electronic states. A charged cell is corrected to a lone defect by our own form of the dielectric-slab correction (after Komsa and others, Phys. Rev. X 4, 031044), with r²SCAN+rVV10's static polarisabilities and the far atoms' potentials.", "lab_check_and_known_error": "This kind missed its lab check for levels, sites and ionisation energies, and passed it for the type of doping. The levels were measured by tunnelling in Mo and W dichalcogenides on substrates, while these sheets are free, and are themselves uncertain by 0.1 to 0.35 eV. With spin–orbit shifts added, HSE06's one-electron levels missed 21 measured depths by 0.30 eV on average (14% of the gap, against a mark of 10%), mostly by being shallower, and ordered 87% of clearly different pairs rightly. Its charge transition levels missed 12 by 0.29 eV (15%), the screened hybrid's by 0.27 (14%), and both ordered only 55% rightly. HSE06 had the measured type of doping in 24 of 26 cases, and the site, shape or spin in 10 of 14, some of them measured on thicker crystals, and two hosts' ionisation energies missed by 3% on average. Before doubtful measurements were set aside those were 25 of 29, 10 of 15 and, for three hosts, 6%. No formation energy was checked against a measurement. In r²SCAN+rVV10, and mostly in Mo and W dichalcogenides, a cell about twice as large moved formation energies and levels by 0.02 eV on average (under 1% of the mean energy or gap), though a shallow carrier's can move by 0.2. In that functional VASP repeated 49 formation energies to 0.02 eV on average (0.7% of their mean size), and 99 levels to under 0.01 eV (0.3% of the gap). In 59 cases from across this kind, a search with three times the starts found an HSE06 state that was over 0.1 eV lower (4% of a typical gap) at 10 of 195 charges, by up to 0.85 eV, though at none in a Mo or W dichalcogenide.", "definitions": "A defect counts as named while its guests stay near their sites and no other atom leaves its own by most of a bond. Other defects of the same atoms, such as swaps, weren't searched in full. Charge transition levels are thermodynamic, between the lowest shapes and spins found at each charge, and include the weakly screened energy of charging a sheet in vacuum. Of the band gaps, only the screened hybrid's and G₀W₀'s have that energy too, so a level just beyond another method's edge (a negative depth) can be inside a free sheet's gap. The screened hybrid's depths can be a few tenths of an eV too large, as its gap is mostly wider than G₀W₀'s and lacks spin–orbit coupling. A substrate or a dielectric would narrow the gap, and make donors and acceptors shallower. A carrier spreads over the cell if its mean weight on the outer half of the atoms is over 60% of that on all. A charge that is only such a carrier isn't counted, and a method that doesn't hold a charge has no value for its levels. A defect that is positive at mid-gap acts as a donor, and one that is negative as an acceptor, while a neutral one may still be a deep trap. There two charges are given where a level lies within 0.1 eV, and a neutral defect's spread carrier counts as given up. The screening length is 2π times the in-plane polarisability. One-electron levels are Kohn–Sham eigenvalues above that method's valence band, aligned by the far atoms with no charge correction. They're among the ten bands on either side of the last filled one, less those that spread over the cell. Without spin or spin–orbit coupling each holds two electrons. HSE06's solid reservoirs have r²SCAN+rVV10's cells, which are scaled to its own minimum unless they hold layers, chains or molecules. In a limit that is rich in one of the host's elements, the monolayer sets the other's, and no further compound is considered. A method in which the monolayer is unstable against its elements has no such limits. Heights count from the bent sheet, and nearest atoms are in Å from the defect's middle, with z along the normal. Moments are Hirshfeld's. A small v is a vacancy.", "notes": ["Ti_W(+1) has another spin within 0.05 eV in HSE06, so its spin is undecided.", "Ti_W(0) is counted, in r²SCAN+rVV10 and the runs that start from it, with a net spin of 0 μB (but nearer 2 with spin–orbit coupling, where it's free).", "Ti_W(0) has another spin within 0.05 eV in HSE06, so its spin is undecided.", "In HSE06 the level to the charge +2 lies well inside the valence band, and isn't listed."], "host_values": {"vacuum": "Energies count from the mean of the two faces' vacuum levels. In HSE06 that of the S face, at positive z, lies 0.74 eV above the Se face's.", "lattice_constants_Å": {"HSE06": [3.222], "r²SCAN+rVV10": [3.234], "rev-vdW-DF2": [3.238]}, "bonds_in_HSE06_Å": {"W–S": [2.41], "W–Se": [2.52]}, "band_gap_eV": {"HSE06": 2.24, "screened hybrid": 2.76, "r²SCAN+rVV10": 1.85, "rev-vdW-DF2": 1.74, "r²SCAN+rVV10 with spin–orbit coupling": 1.58, "G₀W₀ from r²SCAN, on HSE06's structure": 2.54}, "valence_band_from_the_vacuum_eV": {"HSE06": -5.82, "screened hybrid": -6.12, "r²SCAN+rVV10": -5.67, "rev-vdW-DF2": -5.64, "r²SCAN+rVV10 with spin–orbit coupling": -5.43}, "static_screening_length_in_r²SCAN+rVV10_Å": 41.2, "formation_energy_eV_per_formula_unit": {"HSE06": -2.31, "r²SCAN+rVV10": -2.05, "rev-vdW-DF2": -1.95}}, "formation_energy_when_neutral_eV": {"caution": "Some of these results are doubtful; see the notes after them.", "from hcp Ti and bcc W": {"HSE06": -0.51, "r²SCAN+rVV10": -0.73, "rev-vdW-DF2": -0.52}, "notes_on_the_results": {"caution": ["At the charge 0, r²SCAN+rVV10 has another shape or spin than HSE06, and rev-vdW-DF2 starts from that."]}}, "charge_with_the_Fermi_level_at_mid_gap": {"HSE06": "-1", "screened hybrid": "-1", "r²SCAN+rVV10": "-1", "rev-vdW-DF2": "-1"}, "charges_stable_within_the_gap": {"HSE06": [0, -1, -2], "screened hybrid": [1, 0, -1, -2]}, "charge_transition_levels": [{"transition": "(+1/0)", "caution": "Some of these results are doubtful; see the notes after them.", "from_the_vacuum_eV": {"HSE06": -5.87, "screened hybrid": -5.87, "r²SCAN+rVV10": -5.82, "rev-vdW-DF2": -5.85}, "above_the_valence_band_eV": {"HSE06": -0.05, "screened hybrid": 0.24, "r²SCAN+rVV10": -0.16, "rev-vdW-DF2": -0.21}, "below_the_conduction_band_eV": {"HSE06": 2.29, "screened hybrid": 2.52, "r²SCAN+rVV10": 2.01, "rev-vdW-DF2": 1.95}, "notes_on_the_results": {"caution": ["The defect overlaps its images, so this value depends on the cell's size. In r²SCAN+rVV10 it moves by -0.15 eV from Γ to the zone's boundary. At the charge 0, r²SCAN+rVV10 has another shape or spin than HSE06, and rev-vdW-DF2 starts from that."]}}, {"transition": "(0/-1)", "caution": "Some of these results are doubtful; see the notes after them.", "from_the_vacuum_eV": {"HSE06": -4.96, "screened hybrid": -4.98, "r²SCAN+rVV10": -4.97, "rev-vdW-DF2": -5.03, "r²SCAN+rVV10 with spin–orbit coupling": -4.88}, "above_the_valence_band_eV": {"HSE06": 0.85, "screened hybrid": 1.14, "r²SCAN+rVV10": 0.69, "rev-vdW-DF2": 0.61, "r²SCAN+rVV10 with spin–orbit coupling": 0.55}, "below_the_conduction_band_eV": {"HSE06": 1.39, "screened hybrid": 1.63, "r²SCAN+rVV10": 1.16, "rev-vdW-DF2": 1.13, "r²SCAN+rVV10 with spin–orbit coupling": 1.03}, "notes_on_the_results": {"caution": ["At the charge 0, r²SCAN+rVV10 has another shape or spin than HSE06, and rev-vdW-DF2 starts from that."]}}, {"transition": "(-1/-2)", "from_the_vacuum_eV": {"HSE06": -4.01, "screened hybrid": -4.01, "r²SCAN+rVV10": -3.98, "rev-vdW-DF2": -4.04, "r²SCAN+rVV10 with spin–orbit coupling": -3.96}, "above_the_valence_band_eV": {"HSE06": 1.81, "screened hybrid": 2.1, "r²SCAN+rVV10": 1.69, "rev-vdW-DF2": 1.6, "r²SCAN+rVV10 with spin–orbit coupling": 1.47}, "below_the_conduction_band_eV": {"HSE06": 0.43, "screened hybrid": 0.66, "r²SCAN+rVV10": 0.16, "rev-vdW-DF2": 0.14, "r²SCAN+rVV10 with spin–orbit coupling": 0.11}}], "agreement_of_the_methods": "HSE06, r²SCAN+rVV10 and rev-vdW-DF2 agree on the sign of the formation energy from the elements, and span 0.22 eV, or 30% of the largest. HSE06, screened hybrid, r²SCAN+rVV10 and rev-vdW-DF2 agree on its charge at mid-gap. From the vacuum, the 4 functionals' (+1/0) levels span 0.05 eV, or 2% of HSE06's gap. From the vacuum, the 4 functionals' (0/-1) levels span 0.07 eV, or 3% of HSE06's gap. From the vacuum, the 4 functionals' (-1/-2) levels span 0.06 eV, or 3% of HSE06's gap.", "states": [{"charge": 1, "method": "HSE06", "net_spin_μB": 3, "structure": "One Ti lies 0.06 Å along the normal from a site of W, with 3 S at 2.41 Å, 3 Se at 2.54 Å and 6 W at 3.29 Å.", "largest_moments_μB": ["Ti 0.50", "W 0.28", "W 0.28", "W 0.28", "W 0.28", "W 0.28", "W 0.28"], "Bader_charges_e": ["Ti +1.67"], "one_electron_levels_in_the_gap_eV": {"HSE06": ["2.00: up, empty, 76% on W, 12% on S, 12% on Se", "0.53 (×2): down, empty, 58% on W, 16% on S, 15% on Se, 12% on Ti", "0.83: down, empty, 49% on W, 24% on S, 14% on Ti, 13% on Se"]}, "charge_correction_eV": 0.72, "nearest_atoms": ["Ti 0.00 0.00 0.17", "S 0.00 1.92 1.63", "S 1.66 -0.96 1.63", "S -1.66 -0.96 1.63", "Se -1.63 -0.94 -1.54", "Se 0.00 1.88 -1.54", "Se 1.62 -0.94 -1.54", "W -1.62 2.86 0.12", "W 1.67 -2.83 0.12", "W 3.29 -0.03 0.12", "W -3.29 -0.03 0.12", "W 1.62 2.86 0.12", "W -1.67 -2.83 0.12"], "next_states_found": [{"higher_by_eV": {"HSE06": 0.01}, "net_spin_μB": 1, "structure": "One Ti lies 0.07 Å along the normal from a site of W, with 3 S at 2.41 Å, 3 Se at 2.55 Å and 6 W at 3.29 Å."}]}, {"charge": 0, "method": "HSE06", "net_spin_μB": 2, "structure": "One Ti lies 0.05 Å along the normal from a site of W, with 3 S at 2.40 (×2) and 2.43 Å, 3 Se at 2.52 (×2) and 2.56 Å and 6 W at 3.21 (×2), 3.27 (×2) and 3.33 (×2) Å.", "largest_moments_μB": ["Ti 0.32", "W 0.29", "W 0.29", "W 0.25", "W 0.25", "S 0.06", "S 0.05"], "Bader_charges_e": ["Ti +1.65"], "one_electron_levels_in_the_gap_eV": {"HSE06": ["0.02: up, filled, 54% on W, 24% on S, 13% on Se, 9% on Ti", "0.07: up, filled, 61% on W, 17% on S, 14% on Se, 8% on Ti", "0.11: down, filled, 63% on W, 15% on Se, 14% on S, 7% on Ti", "0.70: down, empty, 56% on W, 17% on S, 16% on Se, 11% on Ti", "0.89: down, empty, 49% on W, 24% on S, 14% on Ti, 13% on Se"], "r²SCAN+rVV10 with spin–orbit coupling": ["0.21: empty", "0.36: empty"]}, "nearest_atoms": ["Ti 0.00 0.00 0.15", "S 1.66 -0.91 1.62", "S -1.66 -0.91 1.62", "S 0.00 1.94 1.61", "Se 0.00 1.92 -1.54", "Se 1.62 -0.89 -1.57", "Se -1.62 -0.89 -1.57", "W -1.61 -2.77 0.10", "W 1.61 -2.77 0.11", "W -3.27 0.00 0.11", "W 3.28 0.00 0.11", "W -1.62 2.91 0.12", "W 1.62 2.91 0.12"], "next_states_found": [{"higher_by_eV": {"HSE06": 0.0}, "net_spin_μB": 0, "structure": "One Ti lies 0.06 Å along the normal from a site of W, with 3 S at 2.40 (×2) and 2.43 Å, 3 Se at 2.53 (×2) and 2.56 Å and 6 W at 3.21 (×2), 3.28 (×2) and 3.32 (×2) Å. Its moments are opposed (a broken-symmetry state), so this isn't a true gap between multiplets."}]}, {"charge": -1, "method": "HSE06", "net_spin_μB": 1, "structure": "One Ti lies 0.05 Å sideways from a site of W, with 3 S at 2.38 and 2.43 (×2) Å, 3 Se at 2.50 and 2.54 (×2) Å and 6 W at 3.20 (×2), 3.25 (×2) and 3.32 (×2) Å.", "largest_moments_μB": ["W 0.26", "W 0.25", "Ti 0.16"], "Bader_charges_e": ["Ti +1.65"], "one_electron_levels_in_the_gap_eV": {"HSE06": ["0.19 (×2): up, filled, 61% on W, 16% on Se, 16% on S, 7% on Ti", "0.27: up, filled, 49% on W, 23% on S, 15% on Ti, 13% on Se", "0.24: down, filled, 61% on W, 16% on Se, 14% on S, 9% on Ti", "0.31: down, filled, 55% on W, 18% on S, 15% on Se, 11% on Ti", "0.97: down, empty, 51% on W, 22% on S, 15% on Se, 13% on Ti"], "r²SCAN+rVV10 with spin–orbit coupling": ["0.09: filled", "0.16: filled", "0.24: filled", "0.37: empty"]}, "charge_correction_eV": 0.78, "nearest_atoms": ["Ti 0.00 0.00 0.12", "S 1.60 -0.92 1.62", "S -1.69 -0.92 1.60", "S -0.05 1.92 1.60", "Se -0.04 1.90 -1.57", "Se -1.67 -0.91 -1.57", "Se 1.57 -0.91 -1.60", "W 1.57 -2.79 0.09", "W 3.20 0.03 0.09", "W 1.58 2.84 0.10", "W -1.66 -2.79 0.10", "W -1.65 2.88 0.11", "W -3.32 -0.01 0.11"]}, {"charge": -2, "method": "HSE06", "net_spin_μB": 0, "structure": "One Ti lies on a site of W, with 3 S at 2.41 Å, 3 Se at 2.52 Å and 6 W at 3.24 Å.", "Bader_charges_e": ["Ti +1.64"], "one_electron_levels_in_the_gap_eV": {"HSE06": ["0.40 (×2): filled, 57% on W, 17% on Se, 16% on S, 10% on Ti", "0.54: filled, 48% on W, 25% on S, 14% on Ti, 13% on Se"], "r²SCAN+rVV10 with spin–orbit coupling": ["0.07 (×2): filled", "0.33 (×2): filled", "0.38 (×2): filled"]}, "charge_correction_eV": 3.11, "nearest_atoms": ["Ti 0.00 0.00 0.09", "S 0.00 1.88 1.60", "S 1.62 -0.94 1.61", "S -1.63 -0.94 1.60", "Se -1.61 -0.93 -1.60", "Se 0.00 1.86 -1.60", "Se 1.61 -0.93 -1.60", "W 1.62 -2.81 0.09", "W 1.62 2.81 0.09", "W -1.62 2.81 0.09", "W 3.24 0.00 0.09", "W -3.24 0.00 0.09", "W -1.62 -2.81 0.09"]}], "run_times": ["r²SCAN+rVV10 single point in our DFT code (48 atoms): 16 s on 4 vCPUs (AMD EPYC).", "r²SCAN+rVV10 rough relaxations of the search, up to eight in turn, in our DFT code, 15 runs (48 atoms): 44 to 921 s each on 4 vCPUs (AMD EPYC 9755).", "relaxations with a learned potential, and not DFT (48 atoms): 3 s on one shared H100.", "relaxations with the learned potential PET-MAD, and not DFT (48 atoms): 169 s on 16 vCPUs (AMD EPYC).", "r²SCAN+rVV10 single point in our DFT code, 7 runs (108 atoms): 33 to 170 s each on 16 vCPUs (AMD EPYC, AMD EPYC 9755, Intel Xeon Platinum 8375C).", "r²SCAN+rVV10 relaxation in our DFT code, 8 runs (108 atoms): 74 to 202 s each on 16 vCPUs (AMD EPYC 9755, Intel Xeon 6975P-C).", "HSE06 single point in our DFT code (108 atoms): 14 s on one H200.", "HSE06 relaxation in our DFT code, 10 runs (108 atoms): 13 to 31 s each on one H100.", "HSE06 search for a lower electronic state in our DFT code, 6 runs (108 atoms): 36 to 81 s each on one H100.", "r²SCAN+rVV10 search for a lower electronic state in our DFT code, 6 runs (108 atoms): 363 to 1,282 s each on 16 vCPUs (AMD EPYC 9755, Intel Xeon 6975P-C).", "screened hybrid single point in our DFT code (108 atoms): 34 s on one H200.", "screened hybrid single point with a search for a lower electronic state in our DFT code, 5 runs (108 atoms): 43 to 105 s each on one H100.", "rev-vdW-DF2 single point in our DFT code (108 atoms): 26 s on 16 vCPUs (AMD EPYC).", "rev-vdW-DF2 relaxation with a search for a lower electronic state in our DFT code, 5 runs (108 atoms): 130 to 389 s each on 16 vCPUs (AMD EPYC 9755, Intel Xeon 6975P-C, Intel Xeon Platinum 8375C).", "r²SCAN+rVV10 spin–orbit single point in our DFT code (108 atoms): 15 s on one H200.", "r²SCAN+rVV10 spin–orbit single point with a search for a lower electronic state in our DFT code, 5 runs (108 atoms): 21 to 67 s each on one H100."]}